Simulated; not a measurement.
{"formula": "CsTl4Cl5", "space_group": "Immm", "property": "Bader charges", "method": {"name": "r²SCAN+rVV10, with Bader's analysis of the density", "program": "our DFT code", "known_error": "In our tests on over 100 crystals, our DFT code's and VASP's mean charges of an element differed by 0.01 e in the median, and by about 0.3 e at most, in perchlorates, where our DFT code's match a calculation with all the electrons."}, "notes": ["A Bader charge is not an oxidation state: in a salt it's usually smaller, and in an alloy it also counts how the atoms share the space.", "Our own script averages the atoms' charges, and gives any maximum of the density on a bond between two like atoms of a non-metal or metalloid to those atoms.", "The values leave out spin–orbit coupling.", "The remaining notes are on the crystal's structure and ground state.", "Without spin–orbit coupling, the gap in r²SCAN+rVV10 of a halide of Tl or Pb is typically about 10% too narrow.", "With spin–orbit coupling a gap in r²SCAN+rVV10 is usually too narrow, so it needn't be nearer the real one than the gap without."], "values": {"mean_charges_e": {"Cs": 0.85, "Tl": 0.73, "Cl": -0.75}, "mean_basin_volumes_Å3": {"Cs": 37.6, "Tl": 32.9, "Cl": 33.7}}, "structure": {"cell": {"a": 4.563, "b": 6.488, "c": 22.883}, "sites": [["Cs", "2a", 0, 0, 0], ["Tl", "4i", 0, 0, 0.2056], ["Tl", "4i", 0, 0, 0.3988], ["Cl", "2d", 0.5, 0, 0.5], ["Cl", "4j", 0.5, 0, 0.1114], ["Cl", "4j", 0.5, 0, 0.305]], "relaxed_in": "r²SCAN+rVV10", "starting_structure": "a calculated one from the Alexandria database"}, "ground_state": {"method": "r²SCAN+rVV10", "program": "our DFT code", "energy_above_hull_meV_per_atom": 46, "magnetic_order": "none"}, "run_times": {"this_property": ["Our DFT code, r²SCAN+rVV10 single point with Bader charges (10 atoms, 120 k-points): 46 s on 4 vCPUs (Intel Xeon)."]}}